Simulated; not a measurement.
{"material": "amorphous Er₀.₆La₀.₄O₁.₅ on 4H-SiC", "family": "amorphous insulators on GaN and silicon carbide", "design": {"channel": "4H-SiC", "host": "Er", "guest": "La", "share": 0.4, "nitrogen": 0}, "what": "one periodic stack of partly crystallised Er₀.₆La₀.₄O₁.₅ and 4H-SiC(0001), with two interfaces", "formula": "Er22La14C120H24O66Si120", "method": "Quenched from the melt with the learned potential PET-MAD, and partly relaxed in r²SCAN (our DFT code) with the channel's inner planes held. The barriers use this stack's line-up, HSE06 edges for the channel, and dielectric-dependent PBE0 edges for the vibrating glass. The channel is two mirrored halves, whose backs are capped with hydrogen and face each other across a gap.", "check_against_measurements": {"summary": "Barriers for holes were compared with 18 photoemission values from three groups, mostly of simple oxides on GaN. A change of insulator within one group's values was 0.63 eV off, against 1.03 eV for predicting no change, but among the metal oxides alone it was hardly better than predicting no change. Barriers for electrons failed the same check (1.6 eV off, no better than no change), and oxynitrides, the interface's own dipole and the other properties are unchecked.", "properties": {"barrier for holes": {"bar": "missed, with an error in a change of 0.63 eV, where 0.5 was allowed and predicting no change gives 1.03", "least_change_taken_as_resolved": "0.65 eV"}}, "failed": {"barrier for electrons": "an error in a change of 1.63 eV, against a bar of 0.50 and 1.60 for predicting no change"}}, "known_limit": "Against 12 measured cases on GaN and SiC, ten of this method's conduction edges were within about 0.8 eV, as often high as low. MgO's was about 3 eV too low, and that of an oxide of Al and Ti 1.5 eV too high. So a change in the barrier for electrons between insulators was no better than predicting none. Where our DFT code holds a lanthanide's 4f shell in the core, it uses pslibrary's PAW files with an added f projector. That projector was set by agreement with VASP, so a repeat in VASP isn't wholly independent.", "caveats": ["The learned potential treated Er as Y. DFT has Er with its 4f shell in the core, so the edges leave out any 4f levels.", "By our own rule, a cell is partly crystallised if its cations' strongest Bragg peak is over half a perfect crystal's. Glassy ones have 0.15 to 0.4 of it, and some lie between.", "The hybrid's gaps of these glasses can miss those of real films by about 2 eV either way. Silica's is 9.9 eV against a measured 8.9 (Afanas'ev and Stesmans, 2000), and MgO's barriers on GaN are 2.3 eV for holes and 0.1 for electrons, against a measured 1.2 and 2.8 (Supardan and colleagues, 2019)."], "quench_ps": 13.8, "partly_crystallised": true, "strongest_bragg_peak_of_the_cations": 0.642, "barriers_ev": {"electrons": -0.721, "holes": 3.033}, "r2scan_gap_at_one_k_point_ev": 1.692, "largest_force_left_ev_angstrom": 0.067, "structure_from_learned_potential": {"lattice_angstrom": [[9.228, 5.328, 0.0], [-9.228, 5.328, 0.0], [0.0, 0.0, 45.664]], "sites_fractional": [["Si", 0.9985, 0.5035, 0.6], ["Si", 0.1699, 0.8382, 0.5992], ["Si", 0.0043, 0.0051, 0.6011], ["Si", 0.1666, 0.3357, 0.5996], ["Si", 0.3267, 0.6658, 0.5996], ["Si", 0.3356, 0.1691, 0.6006], ["Si", 0.4975, 0.5041, 0.6008], ["Si", 0.6617, 0.8338, 0.601], ["Si", 0.5028, 0.0044, 0.6004], ["Si", 0.6688, 0.3365, 0.6007], ["Si", 0.8315, 0.6693, 0.601], ["Si", 0.8369, 0.17, 0.6016], ["C", 0.1635, 0.6688, 0.5856], ["C", 0.3364, 0.004, 0.5861], ["C", 0.1689, 0.1694, 0.5863], ["C", 0.3324, 0.5016, 0.586], ["C", 0.4973, 0.8346, 0.5867], ["C", 0.5013, 0.3372, 0.5873], ["C", 0.6656, 0.6692, 0.587], ["C", 0.8334, 0.001, 0.5878], ["C", 0.6702, 0.1701, 0.5869], ["C", 0.8325, 0.5035, 0.5865], ["C", 0.9999, 0.8358, 0.5871], ["C", 0.9998, 0.3363, 0.5867], ["Si", 0.1659, 0.6669, 0.5447], ["Si", 0.334, 0.0008, 0.545], ["Si", 0.1671, 0.1669, 0.5451], ["Si", 0.3333, 0.5001, 0.5449], ["Si", 0.4996, 0.8336, 0.5453], ["Si", 0.5001, 0.3341, 0.5455], ["Si", 0.6665, 0.6671, 0.5454], ["Si", 0.8332, 0.0002, 0.5458], ["Si", 0.6675, 0.1673, 0.5454], ["Si", 0.8331, 0.5006, 0.5452], ["Si", 0.9996, 0.8336, 0.5454], ["Si", 0.9996, 0.3337, 0.5452], ["C", 0.1667, 0.5, 0.5313], ["C", 0.3333, 0.8333, 0.5313], ["C", 0.1667, 1.0, 0.5313], ["C", 0.3333, 0.3333, 0.5313], ["C", 0.5, 0.6667, 0.5313], ["C", 0.5, 0.1667, 0.5313], ["C", 0.6667, 0.5, 0.5313], ["C", 0.8333, 0.8333, 0.5313], ["C", 0.6667, 1.0, 0.5313], ["C", 0.8333, 0.3333, 0.5313], ["C", 0.0, 0.6667, 0.5313], ["C", 0.0, 0.1667, 0.5313], ["Si", 0.1667, 0.5, 0.4899], ["Si", 0.3333, 0.8333, 0.4899], ["Si", 0.1667, 1.0, 0.4899], ["Si", 0.3333, 0.3333, 0.4899], ["Si", 0.5, 0.6667, 0.4899], ["Si", 0.5, 0.1667, 0.4899], ["Si", 0.6667, 0.5, 0.4899], ["Si", 0.8333, 0.8333, 0.4899], ["Si", 0.6667, 1.0, 0.4899], ["Si", 0.8333, 0.3333, 0.4899], ["Si", 0.0, 0.6667, 0.4899], ["Si", 0.0, 0.1667, 0.4899], ["C", 0.1667, 0.6667, 0.476], ["C", 0.3333, 0.0, 0.476], ["C", 0.1667, 0.1667, 0.476], ["C", 0.3333, 0.5, 0.476], ["C", 0.5, 0.8333, 0.476], ["C", 0.5, 0.3333, 0.476], ["C", 0.6667, 0.6667, 0.476], ["C", 0.8333, 0.0, 0.476], ["C", 0.6667, 0.1667, 0.476], ["C", 0.8333, 0.5, 0.476], ["C", 0.0, 0.8333, 0.476], ["C", 0.0, 0.3333, 0.476], ["Si", 0.1667, 0.6667, 0.4347], ["Si", 0.3333, 0.0, 0.4347], ["Si", 0.1667, 0.1667, 0.4347], ["Si", 0.3333, 0.5, 0.4347], ["Si", 0.5, 0.8333, 0.4347], ["Si", 0.5, 0.3333, 0.4347], ["Si", 0.6667, 0.6667, 0.4347], ["Si", 0.8333, 0.0, 0.4347], ["Si", 0.6667, 0.1667, 0.4347], ["Si", 0.8333, 0.5, 0.4347], ["Si", 0.0, 0.8333, 0.4347], ["Si", 0.0, 0.3333, 0.4347], ["C", 1.0, 0.5, 0.421], ["C", 0.1667, 0.8333, 0.421], ["C", 0.0, 0.0, 0.421], ["C", 0.1667, 0.3333, 0.421], ["C", 0.3333, 0.6667, 0.421], ["C", 0.3333, 0.1667, 0.421], ["C", 0.5, 0.5, 0.421], ["C", 0.6667, 0.8333, 0.421], ["C", 0.5, 1.0, 0.421], ["C", 0.6667, 0.3333, 0.421], ["C", 0.8333, 0.6667, 0.421], ["C", 0.8333, 0.1667, 0.421], ["Si", 1.0, 0.5, 0.3796], ["Si", 0.1667, 0.8333, 0.3796], ["Si", 0.0, 0.0, 0.3796], ["Si", 0.1667, 0.3333, 0.3796], ["Si", 0.3333, 0.6667, 0.3796], ["Si", 0.3333, 0.1667, 0.3796], ["Si", 0.5, 0.5, 0.3796], ["Si", 0.6667, 0.8333, 0.3796], ["Si", 0.5, 1.0, 0.3796], ["Si", 0.6667, 0.3333, 0.3796], ["Si", 0.8333, 0.6667, 0.3796], ["Si", 0.8333, 0.1667, 0.3796], ["C", 0.1667, 0.6667, 0.3658], ["C", 0.3333, 0.0, 0.3658], ["C", 0.1667, 0.1667, 0.3658], ["C", 0.3333, 0.5, 0.3658], ["C", 0.5, 0.8333, 0.3658], ["C", 0.5, 0.3333, 0.3658], ["C", 0.6667, 0.6667, 0.3658], ["C", 0.8333, 0.0, 0.3658], ["C", 0.6667, 0.1667, 0.3658], ["C", 0.8333, 0.5, 0.3658], ["C", 0.0, 0.8333, 0.3658], ["C", 0.0, 0.3333, 0.3658], ["H", 0.1667, 0.6667, 0.3423], ["H", 0.3333, 0.0, 0.3423], ["H", 0.1667, 0.1667, 0.3423], ["H", 0.3333, 0.5, 0.3423], ["H", 0.5, 0.8333, 0.3423], ["H", 0.5, 0.3333, 0.3423], ["H", 0.6667, 0.6667, 0.3423], ["H", 0.8333, 0.0, 0.3423], ["H", 0.6667, 0.1667, 0.3423], ["H", 0.8333, 0.5, 0.3423], ["H", 0.0, 0.8333, 0.3423], ["H", 0.0, 0.3333, 0.3423], ["Si", 0.0014, 0.5033, 0.9996], ["Si", 0.1666, 0.8369, 0.0013], ["Si", 0.0058, 0.0065, 0.9987], ["Si", 0.1683, 0.3352, 0.0008], ["Si", 0.3304, 0.6654, 0.9988], ["Si", 0.3389, 0.1629, 1.0], ["Si", 0.5015, 0.5021, 0.9984], ["Si", 0.6725, 0.8356, 0.9988], ["Si", 0.4972, 0.9913, 0.0006], ["Si", 0.6668, 0.3311, 0.9989], ["Si", 0.8371, 0.6714, 0.9995], ["Si", 0.8313, 0.1662, 0.9977], ["C", 0.167, 0.6683, 0.0138], ["C", 0.3354, 0.9984, 0.0148], ["C", 0.1723, 0.169, 0.0133], ["C", 0.3352, 0.5019, 0.0133], ["C", 0.5016, 0.8281, 0.0134], ["C", 0.5021, 0.3351, 0.0129], ["C", 0.6684, 0.6674, 0.0128], ["C", 0.8363, 0.0032, 0.0126], ["C", 0.665, 0.1638, 0.0129], ["C", 0.8333, 0.501, 0.0127], ["C", 0.0002, 0.8373, 0.014], ["C", 0.9986, 0.3335, 0.013], ["Si", 0.1668, 0.6667, 0.055], ["Si", 0.3338, 0.9999, 0.0556], ["Si", 0.1676, 0.1668, 0.0549], ["Si", 0.3341, 0.5007, 0.0548], ["Si", 0.5003, 0.832, 0.0549], ["Si", 0.5004, 0.3339, 0.0546], ["Si", 0.6668, 0.6668, 0.0546], ["Si", 0.8338, 0.0007, 0.0544], ["Si", 0.6666, 0.1662, 0.0546], ["Si", 0.8332, 0.5002, 0.0546], ["Si", 0.9996, 0.8341, 0.0551], ["Si", 0.9992, 0.3331, 0.0547], ["C", 0.1667, 0.5, 0.0688], ["C", 0.3333, 0.8333, 0.0688], ["C", 0.1667, 1.0, 0.0688], ["C", 0.3333, 0.3333, 0.0688], ["C", 0.5, 0.6667, 0.0688], ["C", 0.5, 0.1667, 0.0688], ["C", 0.6667, 0.5, 0.0688], ["C", 0.8333, 0.8333, 0.0688], ["C", 0.6667, 1.0, 0.0688], ["C", 0.8333, 0.3333, 0.0688], ["C", 0.0, 0.6667, 0.0688], ["C", 0.0, 0.1667, 0.0688], ["Si", 0.1667, 0.5, 0.1103], ["Si", 0.3333, 0.8333, 0.1103], ["Si", 0.1667, 1.0, 0.1103], ["Si", 0.3333, 0.3333, 0.1103], ["Si", 0.5, 0.6667, 0.1103], ["Si", 0.5, 0.1667, 0.1103], ["Si", 0.6667, 0.5, 0.1103], ["Si", 0.8333, 0.8333, 0.1103], ["Si", 0.6667, 1.0, 0.1103], ["Si", 0.8333, 0.3333, 0.1103], ["Si", 0.0, 0.6667, 0.1103], ["Si", 0.0, 0.1667, 0.1103], ["C", 0.1667, 0.6667, 0.1241], ["C", 0.3333, 0.0, 0.1241], ["C", 0.1667, 0.1667, 0.1241], ["C", 0.3333, 0.5, 0.1241], ["C", 0.5, 0.8333, 0.1241], ["C", 0.5, 0.3333, 0.1241], ["C", 0.6667, 0.6667, 0.1241], ["C", 0.8333, 0.0, 0.1241], ["C", 0.6667, 0.1667, 0.1241], ["C", 0.8333, 0.5, 0.1241], ["C", 0.0, 0.8333, 0.1241], ["C", 0.0, 0.3333, 0.1241], ["Si", 0.1667, 0.6667, 0.1654], ["Si", 0.3333, 0.0, 0.1654], ["Si", 0.1667, 0.1667, 0.1654], ["Si", 0.3333, 0.5, 0.1654], ["Si", 0.5, 0.8333, 0.1654], ["Si", 0.5, 0.3333, 0.1654], ["Si", 0.6667, 0.6667, 0.1654], ["Si", 0.8333, 0.0, 0.1654], ["Si", 0.6667, 0.1667, 0.1654], ["Si", 0.8333, 0.5, 0.1654], ["Si", 0.0, 0.8333, 0.1654], ["Si", 0.0, 0.3333, 0.1654], ["C", 1.0, 0.5, 0.1791], ["C", 0.1667, 0.8333, 0.1791], ["C", 0.0, 0.0, 0.1791], ["C", 0.1667, 0.3333, 0.1791], ["C", 0.3333, 0.6667, 0.1791], ["C", 0.3333, 0.1667, 0.1791], ["C", 0.5, 0.5, 0.1791], ["C", 0.6667, 0.8333, 0.1791], ["C", 0.5, 1.0, 0.1791], ["C", 0.6667, 0.3333, 0.1791], ["C", 0.8333, 0.6667, 0.1791], ["C", 0.8333, 0.1667, 0.1791], ["Si", 1.0, 0.5, 0.2206], ["Si", 0.1667, 0.8333, 0.2206], ["Si", 0.0, 0.0, 0.2206], ["Si", 0.1667, 0.3333, 0.2206], ["Si", 0.3333, 0.6667, 0.2206], ["Si", 0.3333, 0.1667, 0.2206], ["Si", 0.5, 0.5, 0.2206], ["Si", 0.6667, 0.8333, 0.2206], ["Si", 0.5, 1.0, 0.2206], ["Si", 0.6667, 0.3333, 0.2206], ["Si", 0.8333, 0.6667, 0.2206], ["Si", 0.8333, 0.1667, 0.2206], ["C", 0.1667, 0.6667, 0.2344], ["C", 0.3333, 0.0, 0.2344], ["C", 0.1667, 0.1667, 0.2344], ["C", 0.3333, 0.5, 0.2344], ["C", 0.5, 0.8333, 0.2344], ["C", 0.5, 0.3333, 0.2344], ["C", 0.6667, 0.6667, 0.2344], ["C", 0.8333, 0.0, 0.2344], ["C", 0.6667, 0.1667, 0.2344], ["C", 0.8333, 0.5, 0.2344], ["C", 0.0, 0.8333, 0.2344], ["C", 0.0, 0.3333, 0.2344], ["H", 0.1667, 0.6667, 0.2578], ["H", 0.3333, 0.0, 0.2578], ["H", 0.1667, 0.1667, 0.2578], ["H", 0.3333, 0.5, 0.2578], ["H", 0.5, 0.8333, 0.2578], ["H", 0.5, 0.3333, 0.2578], ["H", 0.6667, 0.6667, 0.2578], ["H", 0.8333, 0.0, 0.2578], ["H", 0.6667, 0.1667, 0.2578], ["H", 0.8333, 0.5, 0.2578], ["H", 0.0, 0.8333, 0.2578], ["H", 0.0, 0.3333, 0.2578], ["O", 0.7628, 0.505, 0.8559], ["La", 0.4787, 0.8813, 0.7335], ["La", 0.5342, 0.1049, 0.9289], ["O", 0.0043, 0.5108, 0.9635], ["Er", 0.0185, 0.6891, 0.6643], ["Er", 0.2343, 0.4113, 0.8628], ["O", 0.3518, 0.1521, 0.9643], ["Er", 0.2615, 0.4364, 0.7368], ["O", 0.1623, 0.8459, 0.9659], ["O", 0.3953, 0.8382, 0.6893], ["O", 0.0373, 0.381, 0.749], ["Er", 0.0562, 0.3979, 0.6702], ["O", 0.6859, 0.8379, 0.9625], ["O", 0.0286, 0.3858, 0.8503], ["O", 0.7276, 0.4878, 0.7533], ["O", 0.8446, 0.1743, 0.6379], ["O", 0.4125, 0.8593, 0.8089], ["O", 0.9607, 0.5492, 0.8052], ["O", 0.5109, 0.2064, 0.6915], ["O", 0.6756, 0.3411, 0.6367], ["Er", 0.8645, 0.1584, 0.7293], ["O", 0.4983, 0.5047, 0.962], ["O", 0.9538, 0.4761, 0.9063], ["La", 0.5349, 0.2961, 0.8579], ["O", 0.0111, 0.7615, 0.7521], ["O", 0.1614, 0.3312, 0.6353], ["O", 0.8424, 0.3282, 0.7006], ["La", 0.7539, 0.5038, 0.9278], ["O", 0.697, 0.0143, 0.6988], ["Er", 0.8732, 0.8643, 0.9325], ["O", 0.3064, 0.6521, 0.6345], ["O", 0.1697, 0.3409, 0.9649], ["Er", 0.742, 0.5399, 0.8024], ["O", 0.8249, 0.1076, 0.8118], ["O", 0.8446, 0.6833, 0.9633], ["O", 0.8289, 0.6669, 0.6374], ["O", 0.4025, 0.649, 0.7542], ["O", 0.307, 0.2609, 0.7506], ["Er", 0.7658, 0.0435, 0.8639], ["La", 0.536, 0.2466, 0.7423], ["La", 0.6361, 0.4828, 0.6707], ["O", 0.5475, 0.5205, 0.8314], ["O", 0.3367, 0.1655, 0.6366], ["La", 0.3248, 0.3017, 0.9349], ["O", 0.8528, 0.6264, 0.6988], ["O", 0.6733, 0.6689, 0.9086], ["O", 0.8286, 0.1715, 0.9615], ["O", 0.5274, 0.3133, 0.9071], ["O", 0.4834, 0.9629, 0.9653], ["O", 0.1714, 0.7832, 0.8482], ["Er", 0.6847, 0.1752, 0.6678], ["O", 0.1794, 0.8465, 0.6351], ["O", 0.6475, 0.8274, 0.637], ["La", 0.5022, 0.7197, 0.9289], ["O", 0.3448, 0.6404, 0.8786], ["La", 0.0008, 0.3536, 0.801], ["Er", 0.1405, 0.0029, 0.7402], ["O", 0.9159, 0.7884, 0.8284], ["La", 0.4756, 0.6635, 0.8044], ["Er", 0.1999, 0.2022, 0.6674], ["O", 0.3402, 0.9905, 0.7523], ["Er", 0.9852, 0.5631, 0.8614], ["La", 0.8297, 0.931, 0.6711], ["Er", 0.5933, 0.0791, 0.8032], ["Er", 0.9474, 0.5299, 0.7301], ["O", 0.0143, 0.1828, 0.6929], ["Er", 0.777, 0.7146, 0.7362], ["O", 0.3188, 0.6618, 0.9626], ["O", 0.594, 0.9424, 0.8982], ["Er", 0.8756, 0.9297, 0.7982], ["O", 0.5366, 0.264, 0.8003], ["O", 0.318, 0.9561, 0.8964], ["O", 0.2814, 0.2206, 0.8503], ["O", 0.0165, 0.0163, 0.637], ["O", 0.5107, 0.0175, 0.6361], ["O", 0.6621, 0.8434, 0.8385], ["O", 0.1604, 0.996, 0.6924], ["La", 0.1502, 0.8034, 0.7969], ["O", 0.0145, 0.0184, 0.963], ["La", 0.1142, 0.9544, 0.8689], ["Er", 0.4463, 0.6739, 0.6683], ["O", 0.901, 0.9665, 0.7469], ["Er", 0.3073, 0.2451, 0.8012], ["La", 0.1527, 0.7211, 0.9299], ["Er", 0.4044, 0.8617, 0.8634], ["O", 0.6389, 0.7004, 0.6973], ["O", 0.6653, 0.3246, 0.9629], ["O", 0.5914, 0.1033, 0.8508], ["O", 0.1243, 0.025, 0.794], ["O", 0.151, 0.3107, 0.904], ["O", 0.7037, 0.7135, 0.7824], ["Er", 0.0036, 0.3363, 0.9364], ["O", 0.9952, 0.5089, 0.6362], ["O", 0.4965, 0.5148, 0.6369], ["O", 0.2928, 0.4446, 0.69], ["O", 0.98, 0.7585, 0.9013], ["Er", 0.3417, 0.9916, 0.6677], ["O", 0.8945, 0.9549, 0.8832], ["Er", 0.7364, 0.7082, 0.8626], ["O", 0.6654, 0.1214, 0.7566], ["O", 0.2467, 0.4142, 0.8056], ["O", 0.1015, 0.5917, 0.6951]]}, "structure_after_r2scan": {"lattice_angstrom": [[9.228, 5.328, 0.0], [-9.228, 5.328, 0.0], [0.0, 0.0, 45.664]], "sites_fractional": [["Si", 0.9978, 0.5009, 0.5998], ["Si", 0.1677, 0.8352, 0.5995], ["Si", 0.0024, 0.003, 0.6011], ["Si", 0.1656, 0.3337, 0.5997], ["Si", 0.3261, 0.6642, 0.5995], ["Si", 0.3339, 0.1665, 0.6009], ["Si", 0.4966, 0.502, 0.6009], ["Si", 0.6599, 0.831, 0.6011], ["Si", 0.5005, 0.0015, 0.6004], ["Si", 0.6676, 0.3335, 0.6008], ["Si", 0.8311, 0.6672, 0.6012], ["Si", 0.8357, 0.1689, 0.6017], ["C", 0.1627, 0.6671, 0.5858], ["C", 0.3342, 0.0014, 0.5865], ["C", 0.1677, 0.1675, 0.5866], ["C", 0.3315, 0.4998, 0.5862], ["C", 0.4964, 0.8329, 0.5868], ["C", 0.5, 0.3349, 0.5878], ["C", 0.6651, 0.6674, 0.5872], ["C", 0.8318, 0.9994, 0.5882], ["C", 0.6684, 0.1676, 0.5871], ["C", 0.8316, 0.5012, 0.5868], ["C", 0.9988, 0.8343, 0.5874], ["C", 0.9992, 0.3344, 0.5867], ["Si", 0.1657, 0.6666, 0.5448], ["Si", 0.3336, 0.0003, 0.5451], ["Si", 0.167, 0.1666, 0.5452], ["Si", 0.3331, 0.4997, 0.545], ["Si", 0.4994, 0.8333, 0.5453], ["Si", 0.4999, 0.3336, 0.5456], ["Si", 0.6664, 0.6667, 0.5455], ["Si", 0.8328, 0.9998, 0.5458], ["Si", 0.6673, 0.1668, 0.5454], ["Si", 0.8329, 0.5003, 0.5452], ["Si", 0.9994, 0.8333, 0.5454], ["Si", 0.9996, 0.3334, 0.5452], ["C", 0.1667, 0.5, 0.5313], ["C", 0.3333, 0.8333, 0.5313], ["C", 0.1667, 1.0, 0.5313], ["C", 0.3333, 0.3333, 0.5313], ["C", 0.5, 0.6667, 0.5313], ["C", 0.5, 0.1667, 0.5313], ["C", 0.6667, 0.5, 0.5313], ["C", 0.8333, 0.8333, 0.5313], ["C", 0.6667, 1.0, 0.5313], ["C", 0.8333, 0.3333, 0.5313], ["C", 0.0, 0.6667, 0.5313], ["C", 0.0, 0.1667, 0.5313], ["Si", 0.1667, 0.5, 0.4899], ["Si", 0.3333, 0.8333, 0.4899], ["Si", 0.1667, 1.0, 0.4899], ["Si", 0.3333, 0.3333, 0.4899], ["Si", 0.5, 0.6667, 0.4899], ["Si", 0.5, 0.1667, 0.4899], ["Si", 0.6667, 0.5, 0.4899], ["Si", 0.8333, 0.8333, 0.4899], ["Si", 0.6667, 1.0, 0.4899], ["Si", 0.8333, 0.3333, 0.4899], ["Si", 0.0, 0.6667, 0.4899], ["Si", 0.0, 0.1667, 0.4899], ["C", 0.1667, 0.6667, 0.476], ["C", 0.3333, 0.0, 0.476], ["C", 0.1667, 0.1667, 0.476], ["C", 0.3333, 0.5, 0.476], ["C", 0.5, 0.8333, 0.476], ["C", 0.5, 0.3333, 0.476], ["C", 0.6667, 0.6667, 0.476], ["C", 0.8333, 0.0, 0.476], ["C", 0.6667, 0.1667, 0.476], ["C", 0.8333, 0.5, 0.476], ["C", 0.0, 0.8333, 0.476], ["C", 0.0, 0.3333, 0.476], ["Si", 0.1667, 0.6667, 0.4347], ["Si", 0.3333, 0.0, 0.4347], ["Si", 0.1667, 0.1667, 0.4347], ["Si", 0.3333, 0.5, 0.4347], ["Si", 0.5, 0.8333, 0.4347], ["Si", 0.5, 0.3333, 0.4347], ["Si", 0.6667, 0.6667, 0.4347], ["Si", 0.8333, 0.0, 0.4347], ["Si", 0.6667, 0.1667, 0.4347], ["Si", 0.8333, 0.5, 0.4347], ["Si", 0.0, 0.8333, 0.4347], ["Si", 0.0, 0.3333, 0.4347], ["C", 1.0, 0.5, 0.421], ["C", 0.1667, 0.8333, 0.421], ["C", 0.0, 0.0, 0.421], ["C", 0.1667, 0.3333, 0.421], ["C", 0.3333, 0.6667, 0.421], ["C", 0.3333, 0.1667, 0.421], ["C", 0.5, 0.5, 0.421], ["C", 0.6667, 0.8333, 0.421], ["C", 0.5, 1.0, 0.421], ["C", 0.6667, 0.3333, 0.421], ["C", 0.8333, 0.6667, 0.421], ["C", 0.8333, 0.1667, 0.421], ["Si", 1.0, 0.5, 0.3796], ["Si", 0.1667, 0.8333, 0.3796], ["Si", 0.0, 0.0, 0.3796], ["Si", 0.1667, 0.3333, 0.3796], ["Si", 0.3333, 0.6667, 0.3796], ["Si", 0.3333, 0.1667, 0.3796], ["Si", 0.5, 0.5, 0.3796], ["Si", 0.6667, 0.8333, 0.3796], ["Si", 0.5, 1.0, 0.3796], ["Si", 0.6667, 0.3333, 0.3796], ["Si", 0.8333, 0.6667, 0.3796], ["Si", 0.8333, 0.1667, 0.3796], ["C", 0.1667, 0.6667, 0.3658], ["C", 0.3333, 0.0, 0.3658], ["C", 0.1667, 0.1667, 0.3658], ["C", 0.3333, 0.5, 0.3658], ["C", 0.5, 0.8333, 0.3658], ["C", 0.5, 0.3333, 0.3658], ["C", 0.6667, 0.6667, 0.3658], ["C", 0.8333, 0.0, 0.3658], ["C", 0.6667, 0.1667, 0.3658], ["C", 0.8333, 0.5, 0.3658], ["C", 0.0, 0.8333, 0.3658], ["C", 0.0, 0.3333, 0.3658], ["H", 0.1667, 0.6667, 0.3423], ["H", 0.3333, 0.0, 0.3423], ["H", 0.1667, 0.1667, 0.3423], ["H", 0.3333, 0.5, 0.3423], ["H", 0.5, 0.8333, 0.3423], ["H", 0.5, 0.3333, 0.3423], ["H", 0.6667, 0.6667, 0.3423], ["H", 0.8333, 0.0, 0.3423], ["H", 0.6667, 0.1667, 0.3423], ["H", 0.8333, 0.5, 0.3423], ["H", 0.0, 0.8333, 0.3423], ["H", 0.0, 0.3333, 0.3423], ["Si", 0.0011, 0.5009, 0.9997], ["Si", 0.1655, 0.8352, 0.0013], ["Si", 0.0043, 0.0039, 0.9989], ["Si", 0.1683, 0.3335, 0.0009], ["Si", 0.3308, 0.6642, 0.9993], ["Si", 0.3372, 0.1617, 0.9999], ["Si", 0.5008, 0.5014, 0.9989], ["Si", 0.6729, 0.8344, 0.9995], ["Si", 0.4972, 0.9911, 0.0007], ["Si", 0.6659, 0.3301, 0.9984], ["Si", 0.8359, 0.6684, 0.9995], ["Si", 0.8314, 0.1651, 0.9978], ["C", 0.1667, 0.6671, 0.0136], ["C", 0.3348, 0.9974, 0.0146], ["C", 0.171, 0.167, 0.0133], ["C", 0.3344, 0.5005, 0.0135], ["C", 0.5019, 0.828, 0.0134], ["C", 0.5014, 0.3338, 0.0126], ["C", 0.6683, 0.6661, 0.013], ["C", 0.8359, 0.0023, 0.0128], ["C", 0.665, 0.1634, 0.0126], ["C", 0.833, 0.499, 0.0125], ["C", 0.9991, 0.835, 0.0139], ["C", 0.9989, 0.3321, 0.013], ["Si", 0.1667, 0.6665, 0.055], ["Si", 0.3336, 0.9997, 0.0555], ["Si", 0.1674, 0.1664, 0.0548], ["Si", 0.3338, 0.5004, 0.0549], ["Si", 0.5004, 0.8319, 0.0549], ["Si", 0.5003, 0.3336, 0.0545], ["Si", 0.6668, 0.6664, 0.0547], ["Si", 0.8337, 0.0006, 0.0545], ["Si", 0.6665, 0.1661, 0.0545], ["Si", 0.833, 0.4997, 0.0546], ["Si", 0.9993, 0.8336, 0.0551], ["Si", 0.9993, 0.3327, 0.0547], ["C", 0.1667, 0.5, 0.0688], ["C", 0.3333, 0.8333, 0.0688], ["C", 0.1667, 1.0, 0.0688], ["C", 0.3333, 0.3333, 0.0688], ["C", 0.5, 0.6667, 0.0688], ["C", 0.5, 0.1667, 0.0688], ["C", 0.6667, 0.5, 0.0688], ["C", 0.8333, 0.8333, 0.0688], ["C", 0.6667, 1.0, 0.0688], ["C", 0.8333, 0.3333, 0.0688], ["C", 0.0, 0.6667, 0.0688], ["C", 0.0, 0.1667, 0.0688], ["Si", 0.1667, 0.5, 0.1103], ["Si", 0.3333, 0.8333, 0.1103], ["Si", 0.1667, 1.0, 0.1103], ["Si", 0.3333, 0.3333, 0.1103], ["Si", 0.5, 0.6667, 0.1103], ["Si", 0.5, 0.1667, 0.1103], ["Si", 0.6667, 0.5, 0.1103], ["Si", 0.8333, 0.8333, 0.1103], ["Si", 0.6667, 1.0, 0.1103], ["Si", 0.8333, 0.3333, 0.1103], ["Si", 0.0, 0.6667, 0.1103], ["Si", 0.0, 0.1667, 0.1103], ["C", 0.1667, 0.6667, 0.1241], ["C", 0.3333, 0.0, 0.1241], ["C", 0.1667, 0.1667, 0.1241], ["C", 0.3333, 0.5, 0.1241], ["C", 0.5, 0.8333, 0.1241], ["C", 0.5, 0.3333, 0.1241], ["C", 0.6667, 0.6667, 0.1241], ["C", 0.8333, 0.0, 0.1241], ["C", 0.6667, 0.1667, 0.1241], ["C", 0.8333, 0.5, 0.1241], ["C", 0.0, 0.8333, 0.1241], ["C", 0.0, 0.3333, 0.1241], ["Si", 0.1667, 0.6667, 0.1654], ["Si", 0.3333, 0.0, 0.1654], ["Si", 0.1667, 0.1667, 0.1654], ["Si", 0.3333, 0.5, 0.1654], ["Si", 0.5, 0.8333, 0.1654], ["Si", 0.5, 0.3333, 0.1654], ["Si", 0.6667, 0.6667, 0.1654], ["Si", 0.8333, 0.0, 0.1654], ["Si", 0.6667, 0.1667, 0.1654], ["Si", 0.8333, 0.5, 0.1654], ["Si", 0.0, 0.8333, 0.1654], ["Si", 0.0, 0.3333, 0.1654], ["C", 1.0, 0.5, 0.1791], ["C", 0.1667, 0.8333, 0.1791], ["C", 0.0, 0.0, 0.1791], ["C", 0.1667, 0.3333, 0.1791], ["C", 0.3333, 0.6667, 0.1791], ["C", 0.3333, 0.1667, 0.1791], ["C", 0.5, 0.5, 0.1791], ["C", 0.6667, 0.8333, 0.1791], ["C", 0.5, 1.0, 0.1791], ["C", 0.6667, 0.3333, 0.1791], ["C", 0.8333, 0.6667, 0.1791], ["C", 0.8333, 0.1667, 0.1791], ["Si", 1.0, 0.5, 0.2206], ["Si", 0.1667, 0.8333, 0.2206], ["Si", 0.0, 0.0, 0.2206], ["Si", 0.1667, 0.3333, 0.2206], ["Si", 0.3333, 0.6667, 0.2206], ["Si", 0.3333, 0.1667, 0.2206], ["Si", 0.5, 0.5, 0.2206], ["Si", 0.6667, 0.8333, 0.2206], ["Si", 0.5, 1.0, 0.2206], ["Si", 0.6667, 0.3333, 0.2206], ["Si", 0.8333, 0.6667, 0.2206], ["Si", 0.8333, 0.1667, 0.2206], ["C", 0.1667, 0.6667, 0.2344], ["C", 0.3333, 0.0, 0.2344], ["C", 0.1667, 0.1667, 0.2344], ["C", 0.3333, 0.5, 0.2344], ["C", 0.5, 0.8333, 0.2344], ["C", 0.5, 0.3333, 0.2344], ["C", 0.6667, 0.6667, 0.2344], ["C", 0.8333, 0.0, 0.2344], ["C", 0.6667, 0.1667, 0.2344], ["C", 0.8333, 0.5, 0.2344], ["C", 0.0, 0.8333, 0.2344], ["C", 0.0, 0.3333, 0.2344], ["H", 0.1667, 0.6667, 0.2578], ["H", 0.3333, 0.0, 0.2578], ["H", 0.1667, 0.1667, 0.2578], ["H", 0.3333, 0.5, 0.2578], ["H", 0.5, 0.8333, 0.2578], ["H", 0.5, 0.3333, 0.2578], ["H", 0.6667, 0.6667, 0.2578], ["H", 0.8333, 0.0, 0.2578], ["H", 0.6667, 0.1667, 0.2578], ["H", 0.8333, 0.5, 0.2578], ["H", 0.0, 0.8333, 0.2578], ["H", 0.0, 0.3333, 0.2578], ["O", 0.7735, 0.5057, 0.86], ["La", 0.4655, 0.8595, 0.7325], ["La", 0.5327, 0.0992, 0.9284], ["O", 0.005, 0.5043, 0.9634], ["Er", 0.0157, 0.676, 0.6637], ["Er", 0.2118, 0.3827, 0.8617], ["O", 0.3484, 0.1515, 0.964], ["Er", 0.2469, 0.4182, 0.7352], ["O", 0.1602, 0.8431, 0.9658], ["O", 0.3844, 0.8246, 0.6887], ["O", 0.0248, 0.3619, 0.7485], ["Er", 0.0449, 0.3825, 0.6689], ["O", 0.6886, 0.8355, 0.9628], ["O", 0.0027, 0.3509, 0.8507], ["O", 0.7197, 0.4752, 0.7535], ["O", 0.8442, 0.1761, 0.6382], ["O", 0.4043, 0.8422, 0.8094], ["O", 0.9606, 0.5358, 0.8066], ["O", 0.5052, 0.1889, 0.6918], ["O", 0.6734, 0.3331, 0.637], ["Er", 0.8536, 0.1442, 0.7277], ["O", 0.497, 0.5072, 0.9624], ["O", 0.9674, 0.4764, 0.9059], ["La", 0.5414, 0.293, 0.8552], ["O", 0.9956, 0.7471, 0.7532], ["O", 0.159, 0.3271, 0.6356], ["O", 0.8332, 0.3132, 0.7003], ["La", 0.7623, 0.4995, 0.9261], ["O", 0.6902, 0.0028, 0.6976], ["Er", 0.8748, 0.8539, 0.9336], ["O", 0.3071, 0.6516, 0.6346], ["O", 0.1707, 0.3376, 0.9649], ["Er", 0.7579, 0.5576, 0.801], ["O", 0.813, 0.0827, 0.8105], ["O", 0.841, 0.6766, 0.963], ["O", 0.8305, 0.6641, 0.6379], ["O", 0.3781, 0.6248, 0.755], ["O", 0.2938, 0.246, 0.7505], ["Er", 0.7559, 0.0242, 0.862], ["La", 0.5241, 0.2282, 0.7427], ["La", 0.6319, 0.4717, 0.6698], ["O", 0.565, 0.5091, 0.8277], ["O", 0.3328, 0.1595, 0.6372], ["La", 0.3339, 0.307, 0.9349], ["O", 0.8501, 0.6148, 0.6986], ["O", 0.6746, 0.6631, 0.9082], ["O", 0.8309, 0.1711, 0.9615], ["O", 0.531, 0.3041, 0.905], ["O", 0.485, 0.9631, 0.9651], ["O", 0.1639, 0.7758, 0.8481], ["Er", 0.6771, 0.1617, 0.6671], ["O", 0.1732, 0.8391, 0.6358], ["O", 0.6433, 0.8212, 0.6374], ["La", 0.5107, 0.7208, 0.9306], ["O", 0.327, 0.6162, 0.8676], ["La", 0.9887, 0.3333, 0.8005], ["Er", 0.1312, 0.9884, 0.7393], ["O", 0.8985, 0.7684, 0.824], ["La", 0.462, 0.6406, 0.8057], ["Er", 0.1896, 0.1901, 0.6663], ["O", 0.3225, 0.9672, 0.7517], ["Er", 0.99, 0.5471, 0.8605], ["La", 0.8245, 0.9165, 0.6709], ["Er", 0.5805, 0.0567, 0.8024], ["Er", 0.9348, 0.5098, 0.7283], ["O", 0.0083, 0.1741, 0.6929], ["Er", 0.7711, 0.7001, 0.7352], ["O", 0.3217, 0.6607, 0.9628], ["O", 0.5867, 0.9272, 0.8966], ["Er", 0.8692, 0.9172, 0.7951], ["O", 0.5001, 0.2136, 0.7997], ["O", 0.3166, 0.938, 0.8966], ["O", 0.2808, 0.2086, 0.8499], ["O", 0.0133, 0.0143, 0.6373], ["O", 0.5053, 0.0122, 0.6364], ["O", 0.6455, 0.8211, 0.8401], ["O", 0.1552, 0.9876, 0.6922], ["La", 0.1468, 0.7944, 0.7962], ["O", 0.0088, 0.0112, 0.9631], ["La", 0.1212, 0.9491, 0.8714], ["Er", 0.4401, 0.6601, 0.6674], ["O", 0.895, 0.9537, 0.7448], ["Er", 0.2933, 0.223, 0.8006], ["La", 0.1571, 0.7153, 0.9312], ["Er", 0.3991, 0.8463, 0.8621], ["O", 0.6315, 0.6865, 0.6975], ["O", 0.664, 0.3238, 0.9622], ["O", 0.5882, 0.0904, 0.8492], ["O", 0.1125, 0.0123, 0.7927], ["O", 0.1529, 0.3065, 0.9049], ["O", 0.6935, 0.7084, 0.7798], ["Er", 0.0067, 0.3317, 0.9371], ["O", 0.9937, 0.5027, 0.6362], ["O", 0.4939, 0.5109, 0.6372], ["O", 0.2859, 0.4349, 0.6894], ["O", 0.9846, 0.7624, 0.9042], ["Er", 0.336, 0.9833, 0.6673], ["O", 0.8895, 0.9404, 0.8804], ["Er", 0.7414, 0.7047, 0.8627], ["O", 0.6544, 0.103, 0.7561], ["O", 0.2326, 0.39, 0.8084], ["O", 0.0907, 0.5728, 0.6949]]}, "definitions": "The barrier for holes is the channel's valence edge less the insulator's, and that for electrons is the insulator's conduction edge less the channel's. By our own rule, the glass's valence edge passes over one filled level for every 20 anions, which in oxides usually puts it 0.2 to 0.7 eV under the highest, and with nitrogen can put it further. Its conduction edge passes over up to as many empty levels that are spread over fewer than ten atoms.", "run_times": ["r²SCAN and HSE06 on the channel's crystal in our DFT code (8 atoms): 8 s on 16 vCPUs (Intel Xeon).", "melt, quench and vibrations of the glass with PET-MAD, 6 runs (95 atoms): 1,516 to 1,742 s each on 4 vCPUs (AMD EPYC).", "r²SCAN relaxation of the glass in our DFT code, 6 runs (95 atoms): 236 to 958 s each on 16 vCPUs (Intel Xeon).", "levels of the glass in our DFT code, once with HSE06 and twice with dielectric-dependent PBE0, 6 runs (95 atoms): 348 to 632 s each on 16 vCPUs (Intel Xeon).", "melt and quench of the insulator on the channel with PET-MAD, 10 runs (270 atoms): 1,039 to 1,604 s each on 16 vCPUs (AMD EPYC).", "r²SCAN relaxation of the stack in our DFT code, 10 runs (366 atoms): 341 to 584 s each on 16 vCPUs (Intel Xeon)."]}